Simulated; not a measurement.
{"formula": "RbKThBr6", "space_group": "P-31c", "property": "Bader charges", "method": {"name": "r²SCAN+rVV10, with Bader's analysis of the density", "program": "our DFT code", "known_error": "In our tests on over 100 crystals, our DFT code's and VASP's mean charges of an element differed by 0.01 e in the median, and by about 0.3 e at most, in perchlorates, where our DFT code's match a calculation with all the electrons."}, "notes": ["A Bader charge is not an oxidation state: in a salt it's usually smaller, and in an alloy it also counts how the atoms share the space.", "Our own script averages the atoms' charges, and gives any maximum of the density on a bond between two like atoms of a non-metal or metalloid to those atoms.", "The values leave out spin–orbit coupling.", "The remaining notes are on the crystal's structure and ground state.", "The gap of a halide in r²SCAN+rVV10 is typically 25 to 35% too narrow, by our tests.", "With spin–orbit coupling a gap in r²SCAN+rVV10 is usually too narrow, so it needn't be nearer the real one than the gap without."], "values": {"mean_charges_e": {"Rb": 0.87, "K": 0.85, "Th": 2.47, "Br": -0.7}, "mean_basin_volumes_Å3": {"Rb": 29.6, "K": 22.3, "Th": 21.2, "Br": 45.3}}, "structure": {"cell": {"a": 8.076, "c": 13.134}, "sites": [["Rb", "2b", 0, 0, 0], ["K", "2c", "1/3", "2/3", 0.25], ["Th", "2d", "2/3", "1/3", 0.25], ["Br", "12i", 0.0385, 0.384, 0.6261]], "relaxed_in": "r²SCAN+rVV10", "starting_structure": "a calculated one from the Alexandria database"}, "ground_state": {"method": "r²SCAN+rVV10", "program": "our DFT code", "energy_above_hull_meV_per_atom": 46, "magnetic_order": "none"}, "notes_on_the_results": {"notes": ["The basins leave out 7% of the cell, where the density is under 0.001 electrons per bohr³."]}, "run_times": {"this_property": ["Our DFT code, r²SCAN+rVV10 single point with Bader charges (18 atoms, 75 k-points): 15 s on 16 vCPUs (Intel Xeon)."]}}